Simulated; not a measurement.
{"formula": "Pb3GaCl7", "space_group": "C2/m", "property": "relaxed structure and formation energy", "method": {"name": "r²SCAN+rVV10", "program": "dft"}, "notes": ["The values with spin–orbit coupling rest on a further run, with no atom moved. All the others leave it out. In our tests on four compounds of Pb, formation energies lay 0.12 eV per atom below measured enthalpies on average without the coupling, and 0.03 below with it.", "The hull is built from a list of measured and predicted phases of these elements, in the same method. Most of those were relaxed by a learned potential and then loosely by DFT, which in a few left the potential's cell as it was.", "Without spin–orbit coupling, which lowers free atoms of Tl, Pb, Bi and Po, the cohesive energy is too high.", "A label such as Pb1 counts that element's sites, in the structure's order.", "The formation energy is relative to fcc Pb, α-Ga and Cl₂ molecules.", "Our list of phases has no other structure of this formula, so none was compared.", "Without spin–orbit coupling, the gap in r²SCAN+rVV10 of a halide of Tl or Pb is typically about 10% too narrow.", "With spin–orbit coupling a gap in r²SCAN+rVV10 is usually too narrow, so it needn't be nearer the real one than the gap without."], "values": {"formation_energy_eV_per_atom": -1.249, "energy_above_hull_meV_per_atom": 121, "cohesive_energy_eV_per_atom": 3.21, "band_gap_eV": 3.3, "gap_is_direct": false, "least_direct_gap_eV": 3.56, "density_g_per_cm3": 4.96, "volume_Å3_per_atom": 28.59, "magnetic_order": "none", "formation_energy_with_spin_orbit_eV_per_atom": -1.162, "band_gap_with_spin_orbit_eV": 2.88, "least_direct_gap_with_spin_orbit_eV": 3.15, "dimensions_of_bonding": 3, "is_polar": false, "nearest_neighbours_Å": {"Pb–Cl": 2.85, "Ga–Cl": 2.98}, "neighbours": {"Ga": "8 Cl (2 at 2.98, 2 at 3.46 and 4 at 3.55 Å, the nearest two 180° apart)", "Pb1": "6 Cl (2 at 2.85 and 4 at 2.88 Å) [PbCl₆ octahedron, angles 75 to 105°]", "Pb2": "7 Cl at 2.87 to 3.03 Å [distorted PbCl₇ pentagonal bipyramid]", "Cl1": "2 Pb at 2.87 Å (180° apart) and 2 Ga at 3.46 Å", "Cl2": "3 Pb (1 at 2.85 and 2 at 3.03 Å) and 1 Ga at 2.98 Å", "Cl3": "3 Pb (1 at 2.88, 1 at 2.91 and 1 at 2.98 Å) and 1 Ga at 3.55 Å"}, "lowest_mixture_of_other_formulas": [{"formula": "PbCl2", "space_group": "Pnma", "share_of_atoms": 0.818, "formation_energy_eV_per_atom": -1.464, "structure_is_from": "the Materials Project"}, {"formula": "GaCl2", "space_group": "C2/m", "share_of_atoms": 0.136, "formation_energy_eV_per_atom": -1.258, "structure_is_by_analogy": true}, {"formula": "Ga", "share_of_atoms": 0.045}], "energy_above_that_mixture_meV_per_atom": 121}, "structure": {"cell": {"a": 9.003, "b": 10.738, "c": 6.929, "beta": 110.13}, "sites": [["Ga", "2a", 0, 0, 0], ["Pb", "2b", 0, 0.5, 0], ["Pb", "4h", 0, 0.2668, 0.5], ["Cl", "2c", 0, 0, 0.5], ["Cl", "4i", 0.3341, 0, 0.2843], ["Cl", "8j", 0.1735, 0.2875, 0.2164]], "relaxed_in": "r²SCAN+rVV10", "before_relaxation": {"source": "a guess, made by putting other elements into a known structure and scaling its cell", "space_group": "C2/m", "cell": {"a": 9.463, "b": 10.616, "c": 7.44, "beta": 112.8}, "sites": [["Ga", "2a", 0, 0, 0], ["Pb", "2b", 0, 0.5, 0], ["Pb", "4h", 0, 0.2687, 0.5], ["Cl", "2c", 0, 0, 0.5], ["Cl", "4i", 0.3513, 0, 0.2681], ["Cl", "8j", 0.1647, 0.2872, 0.2352]]}}, "notes_on_the_results": {"notes": ["DFT reaches this structure both by itself and after a learned potential has taken the relaxation's first steps. No distortion of lower symmetry was looked for, except any that an order of spins or orbitals brings, so the crystal may be unstable against one.", "Through its 8 Cl, Ga shares edges with 10 Pb, and corners with 2 Ga and 2 Pb. Through its 6 Cl, Pb1 shares edges with 2 Ga and 4 Pb, and corners with 2 Ga and 4 Pb (Pb–Cl–Pb 137°). Through its 7 Cl, Pb2 shares edges with 4 Ga and 5 Pb, and corners with 3 Pb.", "The GaCl₂ in the mixture lies 30 meV per atom below a measured form, which is in space group Pnna (COD 2107309).", "No moments survive from a start with parallel spins.", "The band gap is indirect, from a point near k = (0.04, 0.78, −0.03) to the zone-boundary point k = (0, 0, 0.5). The least direct gap lies at the zone-boundary point k = (0, 0, 0.5). Here k is in the reciprocal axes of the conventional cell."], "on_the_method": {"known_error": "On compounds with a large volume per atom in our tests, it missed measured formation enthalpies by 0.06 eV per atom and volumes by 1.7% on average. Its competing phases and elements may have used any of our builds. Put on one zero, their energies agreed within 0.13 meV per atom in nine of ten, but about one magnetic run in fifty ended in another state."}}, "run_times": {"relaxation_and_ground_state": ["The learned potential PET-MAD, first guess at the structure, which DFT may not use (11 atoms): 12 s on 4 vCPUs (AMD EPYC).", "r²SCAN+rVV10 single point, 3 runs (11 atoms): from 9 s (3×3×3 k-mesh) to 34 s (36 k-points, spin-polarised) on 4 vCPUs (Intel Xeon), summing to 76 s.", "r²SCAN+rVV10 relaxation, 4 runs (11 atoms): from 5 s (36 k-points, 2 steps) to 16 s (36 k-points, 8 steps) on 16 vCPUs (Intel Xeon), summing to 38 s.", "r²SCAN+rVV10 relaxation (11 atoms, 18 k-points, 5 steps): 16 s on 4 vCPUs (Intel Xeon).", "r²SCAN+rVV10 single point with band energies, 2 runs (11 atoms, 36 k-points): 8 s (bands at 46 k-points) and 9 s (bands at 73 k-points) on 16 vCPUs (Intel Xeon).", "r²SCAN+rVV10 single point with band energies (11 atoms, 36 k-points, bands at 15 k-points): 11 s on 4 vCPUs (Intel Xeon).", "r²SCAN+rVV10+SOC single point with band energies, 2 runs (11 atoms, 3×3×3 k-mesh): 10 s (with a search for the band edges over many further k-points) and 11 s (bands at 12 k-points) on 16 vCPUs (Intel Xeon).", "Together these used 28 vCPU-minutes."]}}